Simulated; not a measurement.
{"material": "amorphous SiO₂/largely crystalline HfO₂ with an oxide layer of 50% Ba and 50% Yb", "family": "dipole layers between amorphous silica and largely crystalline hafnia", "design": {"dopant": "Ba", "codopant": "Yb", "share": 50}, "added_cations_1e14_per_cm2": {"Ba": 3.63, "Yb": 3.63}, "method": "Learned potentials made this structure. NEP89 quenched the two films, and PET-MAD relaxed them, and then, with every mass set to 25 u, melted the middle of the stack at 5000 K, held it at 3200 K for 4.5 ps, cooled it to 1400 K in 9 ps and then to 100 K, and relaxed it. r²SCAN in VASP at 420 eV (PAW, Γ point, dipole correction) then relaxed it for up to 12 steps, towards 0.12 eV/Å. Atoms tagged 0 stayed where the potentials put them, and those tagged 2 moved as one body. A threshold shift is the vacuum step of a blank, which is the same stack with a layer of HfO₂, less this stack's. The learned potential is poor for open 4f shells, so it melted Lu in place of Yb, and only the DFT relaxation tells the two apart. There Yb is trivalent, with its 4f electrons held in the core, so their levels are left out of the gap. Our DFT code has no PAW file of Eu, Gd or Yb with 4f in the core, so VASP calculated these cells. The undoped ones are our DFT code's.", "check_against_measurements": "This method missed its check: for six elements, differences between mean shifts were 0.32 V off, where 0.25 was allowed and predicting no change gives 0.44. That supports a large change's direction, and not its size. The other quantities are unchecked. No measured shift was compared for Ba. No measured shift was compared for Yb.", "limits": "There is no silicon channel, gate metal or fixed charge, and the layer was put at the interface by hand. The potentials have no explicit long-range electrostatics. PET-MAD's energies favour large dipoles more than r²SCAN's do, so it probably exaggerates differences between layers. The slab's free faces can set its gap. The melt's height is fixed by an assumed volume for each oxide, which the added thickness mostly repeats.", "note": "This is one small glass. Its step scatters from glass to glass by 0.6 to 1.2 V, depending on the layer, so only the mean of many is a prediction. A state's shares are of its weight inside VASP's PAW spheres, and another division would give other shares.", "zero_of_the_shifts": "The blank only adds HfO₂ to HfO₂, which should shift nothing, yet its vacuum step lies 0.26 ± 0.05 V from that of the stack with no layer, for an unknown cause. So the zero of these shifts is unsure by about that much, and those from the blank were mostly more negative than the measured ones.", "threshold_shift_of_all_cells_V": {"mean": -0.922, "standard_error": 0.08, "cells": 127, "mean_from_the_stack_with_no_layer": -0.654}, "r2SCAN": {"vacuum_step_hafnia_less_silica_eV": 0.435, "slab_gap_eV": 3.094, "highest_filled_state_shares": {"O": 0.94, "Si": 0.0, "Hf": 0.05, "Yb": 0.0, "Ba": 0.0}, "lowest_empty_state_shares": {"O": 0.63, "Si": 0.36, "Hf": 0.0, "Yb": 0.0, "Ba": 0.01}, "threshold_shift_V": -1.462, "largest_force_left_eV_per_angstrom": 0.092, "dopants": {"Ba": {"effective_coordination_number": 5.99, "oxygen_bond_angstrom": 2.754, "share_of_its_oxygens_on_Si": 0.73, "share_of_its_oxygens_on_Hf": 0.55}, "Yb": {"effective_coordination_number": 5.08, "oxygen_bond_angstrom": 2.186, "share_of_its_oxygens_on_Si": 0.26, "share_of_its_oxygens_on_Hf": 0.74}}, "Si_O_Si_bridges": 40, "oxygens_on_one_Si": 15, "O_O_bonds": 0}, "structure_from_the_learned_potentials": {"cell_angstrom": [10.5, 10.5, 29.0], "elements": "O Si O Si O O O O O O Si O Si O O O O Si O Si O O O Si O O Si O O O O Si Si Si O O Si O Si O O O O O O O Si Si Si O Si O Si Si O Si O O O O Si O Si Si O O O O O O Si O O Hf O O O O O O O Hf O O Hf O O Hf Hf Hf Hf O O O O O Hf O O O O O Hf O Hf Hf Hf O Hf O Hf Hf O O O Hf O Hf Hf O O O O Hf O O O O O O Hf O O Hf O O Hf O O Hf Hf O O O Yb O O O Yb O Yb O Ba O O Ba O O Ba Ba O Yb", "tags": "100011000101101101011011100110011111000111001110001001111000010000000100112112122211122211122211212112212121122112112112212212222112221121122211111111111111111111", "positions_angstrom": [[1.166, 3.925, 9.142], [8.499, 0.38, 6.237], [6.005, 5.307, 7.829], [9.253, 5.872, 6.772], [5.305, 9.452, 11.233], [6.901, 3.585, 9.801], [2.183, 1.842, 8.017], [8.112, 10.235, 7.68], [0.698, 2.908, 6.097], [6.099, 8.854, 8.892], [9.8, 2.844, 6.944], [7.634, 4.253, 12.399], [1.013, 2.298, 9.025], [5.594, 0.103, 7.21], [2.452, 5.759, 10.586], [8.946, 2.455, 11.016], [1.512, 9.627, 7.686], [4.91, 8.484, 9.933], [10.091, 1.973, 8.281], [9.158, 6.847, 9.624], [4.471, 4.381, 9.673], [7.318, 10.379, 5.225], [6.512, 1.794, 11.865], [4.077, 5.517, 10.787], [6.286, 0.823, 9.623], [7.854, 5.862, 5.939], [1.434, 7.113, 5.922], [0.086, 2.069, 13.095], [3.25, 8.617, 9.541], [1.994, 0.681, 5.657], [9.397, 4.352, 7.31], [0.25, 0.89, 14.235], [10.441, 2.53, 11.562], [1.083, 4.963, 10.368], [8.42, 2.489, 19.631], [3.987, 1.068, 11.449], [5.011, 2.874, 6.022], [5.503, 6.865, 5.721], [4.252, 7.87, 5.729], [8.196, 7.489, 10.607], [0.789, 8.71, 15.841], [0.922, 1.71, 10.536], [9.069, 6.907, 8.035], [4.816, 9.271, 5.013], [0.062, 9.94, 13.536], [3.016, 9.302, 18.923], [7.429, 3.095, 11.328], [2.5, 8.381, 8.078], [2.096, 2.129, 6.413], [8.59, 2.023, 6.214], [4.846, 7.404, 15.611], [5.71, 4.23, 5.441], [5.738, 3.947, 8.705], [0.518, 7.212, 15.304], [9.352, 7.222, 14.943], [5.477, 0.752, 11.082], [10.474, 6.117, 10.088], [1.685, 7.072, 7.542], [0.053, 6.23, 5.804], [9.991, 10.393, 5.931], [1.025, 9.971, 6.156], [4.264, 5.263, 12.351], [6.66, 10.376, 8.392], [6.28, 5.552, 6.228], [3.852, 8.416, 7.196], [5.303, 1.534, 5.14], [3.381, 3.003, 5.988], [5.571, 2.79, 7.566], [1.128, 8.597, 5.328], [0.526, 4.091, 11.637], [5.718, 0.02, 5.587], [2.946, 6.941, 5.237], [9.039, 6.688, 18.406], [7.9, 6.729, 16.665], [6.412, 9.223, 22.167], [8.482, 8.845, 16.922], [10.046, 0.106, 18.272], [6.41, 3.977, 22.168], [1.155, 0.011, 20.391], [8.162, 3.65, 23.979], [8.162, 8.902, 23.98], [4.66, 5.091, 22.462], [4.733, 0.049, 20.318], [4.493, 2.728, 15.82], [9.086, 9.381, 14.995], [9.911, 9.225, 22.163], [1.168, 1.208, 23.926], [8.161, 10.34, 22.453], [10.091, 1.407, 19.87], [2.899, 0.949, 19.758], [8.2, 4.225, 18.521], [9.914, 1.25, 21.972], [4.662, 1.208, 23.926], [2.908, 3.978, 22.169], [7.792, 5.166, 20.274], [1.932, 3.903, 14.881], [4.662, 10.338, 22.454], [4.192, 2.541, 19.699], [1.159, 3.648, 23.987], [6.444, 5.834, 17.961], [6.971, 8.25, 19.194], [6.411, 6.501, 21.977], [2.91, 7.754, 23.558], [4.749, 8.443, 16.848], [2.91, 2.502, 23.554], [2.594, 2.529, 16.147], [9.911, 2.504, 23.554], [8.312, 4.835, 16.401], [0.464, 5.944, 18.451], [1.157, 8.902, 23.981], [1.161, 5.089, 22.461], [8.993, 8.898, 18.921], [6.562, 3.113, 17.949], [2.914, 1.255, 21.966], [8.488, 10.338, 20.288], [2.824, 4.105, 19.688], [4.657, 3.648, 23.982], [5.17, 9.221, 18.681], [2.598, 7.565, 20.03], [9.914, 3.974, 22.168], [8.154, 1.212, 23.924], [1.276, 5.355, 20.371], [1.167, 6.461, 23.93], [1.16, 10.341, 22.453], [4.602, 7.722, 20.058], [2.916, 6.504, 21.974], [2.91, 9.229, 22.172], [9.911, 6.5, 21.977], [8.163, 6.46, 23.932], [0.566, 8.08, 19.078], [6.216, 6.436, 19.901], [6.409, 1.251, 21.968], [4.662, 8.898, 23.98], [6.412, 7.752, 23.558], [10.181, 4.14, 18.341], [2.892, 3.854, 17.711], [9.911, 7.757, 23.556], [4.63, 5.095, 20.27], [1.298, 6.737, 13.982], [6.409, 2.503, 23.552], [8.163, 5.09, 22.459], [4.661, 6.458, 23.936], [6.141, 0.326, 18.089], [7.429, 9.547, 14.167], [3.045, 5.543, 14.116], [2.431, 1.071, 17.713], [1.456, 2.526, 19.911], [6.436, 7.078, 15.353], [6.283, 1.71, 19.693], [4.217, 5.895, 15.885], [4.953, 4.335, 17.225], [4.929, 6.919, 10.439], [6.624, 1.221, 15.803], [9.493, 0.945, 15.279], [2.62, 6.29, 18.604], [6.668, 7.267, 12.735], [4.151, 7.823, 14.206], [0.677, 6.113, 16.464], [9.79, 4.42, 14.345], [2.82, 9.748, 12.845], [1.704, 1.035, 14.931], [1.362, 9.714, 17.613]]}, "structure_after_r2SCAN": {"cell_angstrom": [10.5, 10.5, 29.0], "elements": "O Si O Si O O O O O O Si O Si O O O O Si O Si O O O Si O O Si O O O O Si Si Si O O Si O Si O O O O O O O Si Si Si O Si O Si Si O Si O O O O Si O Si Si O O O O O O Si O O Hf O O O O O O O Hf O O Hf O O Hf Hf Hf Hf O O O O O Hf O O O O O Hf O Hf Hf Hf O Hf O Hf Hf O O O Hf O Hf Hf O O O O Hf O O O O O O Hf O O Hf O O Hf O O Hf Hf O O O Yb O O O Yb O Yb O Ba O O Ba O O Ba Ba O Yb", "tags": "100011000101101101011011100110011111000111001110001001111000010000000100112112122211122211122211212112212121122112112112212212222112221121122211111111111111111111", "positions_angstrom": [[1.169, 3.948, 9.1], [8.499, 0.38, 6.237], [6.005, 5.307, 7.829], [9.253, 5.872, 6.772], [5.325, 9.446, 11.195], [6.878, 3.594, 9.797], [2.183, 1.842, 8.017], [8.112, 10.235, 7.68], [0.698, 2.908, 6.097], [6.097, 8.849, 8.858], [9.8, 2.844, 6.944], [7.618, 4.267, 12.347], [1.02, 2.317, 9.017], [5.594, 0.103, 7.21], [2.464, 5.782, 10.544], [8.951, 2.514, 10.909], [1.512, 9.627, 7.686], [4.918, 8.485, 9.914], [10.091, 1.973, 8.281], [9.194, 6.912, 9.621], [4.423, 4.368, 9.581], [7.318, 10.379, 5.225], [6.568, 1.765, 11.856], [4.083, 5.505, 10.703], [6.307, 0.82, 9.621], [7.854, 5.862, 5.939], [1.434, 7.113, 5.922], [-0.001, 2.076, 13.016], [3.249, 8.628, 9.531], [1.994, 0.681, 5.657], [9.397, 4.352, 7.31], [0.226, 0.801, 14.022], [10.431, 2.559, 11.503], [1.09, 4.99, 10.332], [8.347, 2.428, 19.273], [4.021, 1.075, 11.442], [5.011, 2.874, 6.022], [5.503, 6.865, 5.721], [4.252, 7.87, 5.729], [8.26, 7.614, 10.589], [0.754, 8.665, 15.456], [0.938, 1.726, 10.515], [9.069, 6.907, 8.035], [4.816, 9.271, 5.013], [-0.001, 9.923, 13.201], [2.934, 9.281, 18.567], [7.435, 3.085, 11.3], [2.5, 8.381, 8.078], [2.096, 2.129, 6.413], [8.59, 2.023, 6.214], [4.736, 7.346, 15.355], [5.71, 4.23, 5.441], [5.738, 3.947, 8.705], [0.448, 7.164, 14.955], [9.284, 7.184, 14.588], [5.507, 0.723, 11.09], [10.502, 6.159, 10.049], [1.685, 7.072, 7.542], [0.053, 6.23, 5.804], [9.991, 10.393, 5.931], [1.025, 9.971, 6.156], [4.349, 5.18, 12.23], [6.66, 10.376, 8.392], [6.28, 5.552, 6.228], [3.852, 8.416, 7.196], [5.303, 1.534, 5.14], [3.381, 3.003, 5.988], [5.571, 2.79, 7.566], [1.128, 8.597, 5.328], [0.529, 4.11, 11.582], [5.718, 0.02, 5.587], [2.946, 6.941, 5.237], [8.969, 6.652, 18.118], [7.79, 6.723, 16.445], [6.298, 9.163, 21.767], [8.461, 8.789, 16.581], [9.952, 0.054, 17.945], [6.295, 3.916, 21.768], [1.058, -0.051, 20.002], [8.048, 3.59, 23.579], [8.048, 8.842, 23.58], [4.546, 5.031, 22.062], [4.648, -0.002, 19.934], [4.445, 2.684, 15.554], [9.011, 9.304, 14.656], [9.796, 9.164, 21.764], [1.054, 1.148, 23.527], [8.046, 10.279, 22.054], [10.021, 1.377, 19.51], [2.811, 0.897, 19.395], [8.123, 4.166, 18.192], [9.8, 1.19, 21.573], [4.548, 1.148, 23.526], [2.794, 3.918, 21.769], [7.69, 5.118, 19.912], [1.872, 3.809, 14.609], [4.548, 10.278, 22.055], [4.101, 2.487, 19.29], [1.045, 3.588, 23.587], [6.358, 5.749, 17.637], [6.875, 8.153, 18.712], [6.297, 6.441, 21.577], [2.796, 7.694, 23.159], [4.534, 8.425, 16.532], [2.796, 2.441, 23.154], [2.563, 2.452, 15.863], [9.797, 2.444, 23.155], [8.198, 4.842, 16.112], [0.381, 5.91, 18.137], [1.042, 8.841, 23.581], [1.047, 5.029, 22.062], [8.919, 8.87, 18.583], [6.509, 3.041, 17.608], [2.799, 1.194, 21.567], [8.331, 10.271, 19.913], [2.704, 4.042, 19.352], [4.543, 3.588, 23.583], [5.083, 9.179, 18.325], [2.526, 7.59, 19.679], [9.8, 3.913, 21.768], [8.04, 1.151, 23.524], [1.116, 5.207, 19.994], [1.053, 6.401, 23.531], [1.046, 10.28, 22.054], [4.523, 7.688, 19.696], [2.801, 6.444, 21.574], [2.795, 9.169, 21.772], [9.796, 6.44, 21.577], [8.049, 6.4, 23.532], [0.495, 8.043, 18.712], [6.105, 6.386, 19.539], [6.295, 1.191, 21.568], [4.548, 8.838, 23.58], [6.298, 7.692, 23.159], [10.089, 4.107, 17.952], [2.766, 3.805, 17.381], [9.797, 7.696, 23.156], [4.542, 5.037, 19.853], [1.241, 6.639, 13.656], [6.295, 2.443, 23.152], [8.049, 5.03, 22.059], [4.547, 6.398, 23.536], [6.06, 0.257, 17.706], [7.36, 9.535, 13.847], [2.992, 5.456, 13.897], [2.318, 1.023, 17.375], [1.354, 2.451, 19.541], [6.345, 7.132, 15.148], [6.215, 1.631, 19.324], [4.177, 5.817, 15.642], [4.868, 4.253, 17.012], [4.93, 6.902, 10.347], [6.633, 1.258, 15.476], [9.502, 0.808, 15.096], [2.506, 6.251, 18.32], [6.685, 7.05, 12.615], [4.053, 7.686, 13.922], [0.601, 6.093, 16.143], [9.791, 4.371, 14.27], [2.739, 9.613, 12.732], [1.708, 0.914, 14.656], [1.263, 9.662, 17.264]]}, "run_times": ["melt and quench of 2 cells with the learned potential PET-MAD, 64 runs (162 atoms): 2,030 to 5,521 s each on 4 vCPUs (AMD EPYC, Intel Xeon).", "r²SCAN relaxation in VASP, 128 runs (162 atoms): 865 to 6,816 s each on 16 vCPUs (AMD EPYC, Intel Xeon).", "HSE06 single point in VASP, 4 runs (162 atoms): 1,138 to 2,024 s each on 16 vCPUs (AMD EPYC, Intel Xeon)."]}